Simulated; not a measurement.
{"formula": "Ba5Nb2O10", "space_group": "Cmc2_1", "property": "dielectric response", "method": {"name": "r²SCAN perturbation theory, at 0 K", "program": "dft"}, "notes": ["The indices and the reflectance, at normal incidence, hold well below the gap and above the vibrations, and the polarisability is by Clausius and Mossotti's relation. A single permittivity is a mean over directions, and the single index and the reflectance follow from the mean electronic permittivity. The principal indices are listed lowest first, and the birefringence is their spread.", "Tensors have x along a and y in the plane of a and b, and a Born tensor is that of the atom at its site's listed position, with a row for each direction of the field. An element's sites are numbered in the structure's order.", "The listed frequencies are harmonic, at Γ and transverse, with each degenerate set given once, and a negative one is imaginary. Stability away from Γ wasn't calculated.", "The remaining notes are on the crystal's structure and ground state.", "In a wide-gap oxide of Ti, V, Nb, Ta, Mo or W, the gap in r²SCAN is typically 0 to 15% below the measured edge of absorption, by our tests."], "structure": {"cell": {"a": 6.045, "b": 10.603, "c": 18.197}, "sites": [["Ba", "4a", 0, 0.0038, 0], ["Ba", "4a", 0, 0.0047, 0.2302], ["Ba", "4a", 0, 0.3111, 0.3874], ["Ba", "4a", 0, 0.3245, 0.6139], ["Ba", "4a", 0, 0.3477, 0.8425], ["Nb", "4a", 0, 0.3356, 0.0355], ["Nb", "4a", 0, 0.3407, 0.1967], ["O", "4a", 0, 0.071, 0.366], ["O", "4a", 0, 0.193, 0.1272], ["O", "4a", 0, 0.4769, 0.9734], ["O", "4a", 0, 0.4874, 0.7332], ["O", "8b", 0.2218, 0.407, 0.1109], ["O", "8b", 0.2289, 0.2373, 0.9904], ["O", "8b", 0.2398, 0.2847, 0.2549]], "relaxed_in": "r²SCAN", "starting_structure": "a calculated one from the Alexandria database"}, "values": {"static_permittivity": null, "electronic_permittivity": 4.06, "ionic_permittivity": null, "refractive_index": 2.02, "principal_refractive_indices": [1.988, 2.007, 2.05], "birefringence": 0.062, "reflectance_below_the_gap": 0.113, "electronic_polarisability_Å3_per_formula_unit": 35.2, "static_permittivity_tensor": null, "electronic_permittivity_tensor": [[3.95, 0, 0], [0, 4.03, 0], [0, 0, 4.2]], "born_charges_e": [{"site": "Ba1", "mean": 2.72, "tensor": [[2.58, 0, 0], [0, 2.81, 0.18], [0, 0.28, 2.77]]}, {"site": "Ba2", "mean": 2.72, "tensor": [[2.65, 0, 0], [0, 2.71, 0.13], [0, 0.26, 2.79]]}, {"site": "Ba3", "mean": 3.02, "tensor": [[2.39, 0, 0], [0, 2.94, 0.08], [0, 0.26, 3.72]]}, {"site": "Ba4", "mean": 2.7, "tensor": [[3.0, 0, 0], [0, 2.93, 0.37], [0, 0.15, 2.19]]}, {"site": "Ba5", "mean": 3.01, "tensor": [[2.76, 0, 0], [0, 2.48, -0.1], [0, 0.18, 3.8]]}, {"site": "Nb1", "mean": 5.3, "tensor": [[5.25, 0, 0], [0, 4.82, 0.27], [0, 0.45, 5.83]]}, {"site": "Nb2", "mean": 5.35, "tensor": [[4.89, 0, 0], [0, 5.23, 0.23], [0, 0.29, 5.93]]}, {"site": "O1", "mean": -2.61, "tensor": [[-2.03, 0, 0], [0, -2.5, -0.06], [0, -0.11, -3.29]]}, {"site": "O2", "mean": -2.44, "tensor": [[-1.59, 0, 0], [0, -2.94, -0.14], [0, -0.26, -2.78]]}, {"site": "O3", "mean": -2.37, "tensor": [[-1.48, 0, 0], [0, -2.99, 1.18], [0, 1.03, -2.65]]}, {"site": "O4", "mean": -2.56, "tensor": [[-1.55, 0, 0], [0, -3.69, 0.97], [0, 1.06, -2.43]]}, {"site": "O5", "mean": -2.48, "tensor": [[-2.63, -0.53, -0.04], [-0.54, -1.88, -0.09], [-0.1, -0.1, -2.94]]}, {"site": "O6", "mean": -2.51, "tensor": [[-2.91, 0.9, 0.89], [0.79, -2.18, -0.48], [0.9, -0.62, -2.43]]}, {"site": "O7", "mean": -2.43, "tensor": [[-2.9, 0.56, -0.99], [0.59, -1.84, 0.64], [-0.98, 0.54, -2.57]]}], "infrared_active_frequencies_cm-1": [-72, -10, 39, 45, 53, 65, 65, 70, 74, 75, 79, 85, 88, 90, 92, 94, 99, 105, 107, 113, 113, 115, 115, 119, 120, 123, 125, 125, 127, 129, 136, 147, 164, 167, 178, 185, 189, 193, 198, 201, 238, 240, 282, 284, 293, 294, 298, 312, 318, 322, 326, 339, 342, 346, 354, 362, 379, 387, 410, 413, 419, 420, 449, 450, 451, 530, 561, 564, 579, 581, 588, 615, 619, 632, 638, 745, 774, 788, 790], "permittivity_that_each_adds": null, "other_optical_frequencies_cm-1": [-77, -16, 39, 52, 80, 89, 108, 112, 127, 139, 165, 173, 192, 289, 295, 342, 410, 451, 582, 614], "highest_polar_longitudinal_frequency_cm-1": 790}, "ground_state": {"method": "r²SCAN", "program": "dft", "energy_above_hull_meV_per_atom": 17, "magnetic_order": "none"}, "notes_on_the_results": {"notes": ["The static permittivity is too unsure to count as a result. A vibration at Γ is imaginary, at 77i cm⁻¹, so in r²SCAN the crystal would distort, unless zero-point motion or heat holds it. The ions' response holds only at a minimum. Moving the atoms along the vibration at 77i cm⁻¹ would lower the space group to P2_1. From the electrons and the real vibrations alone, the static permittivity would be 19.9 along a, 23.3 along b and 20.3 along c, with a mean of 21.1. That leaves out a polar vibration that came out imaginary or at zero, so a real crystal's value may be far higher for a field along that vibration's dipole.", "The lowest optical vibration's kinetic energy is 61% O and 37% Ba, and the highest one's 94% O.", "By site, the lowest vibration's kinetic energy is 50% O1 and 34% Ba5."], "on_the_method": {"known_error": "In our tests against measurements, in r²SCAN, electronic permittivities under 5, in transition metals' compounds, were typically 10% off (4 crystals)."}}, "run_times": {"this_property": ["r²SCAN DFPT Γ-point phonons, permittivity and Born charges with their ground state (34 atoms, 24 k-points, further k-points of its own for the field's response): 5.6 min on 16 vCPUs (Intel Xeon)."]}}